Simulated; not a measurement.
{"formula": "Hf4NiPt", "space_group": "I422", "property": "plasma frequency and Fermi velocity", "method": {"name": "r²SCAN", "program": "The DFT code and BoltzTraP2 26.3.1", "known_error": "In our tests on 28 metals, its plasma frequencies missed the measured ones by 13% in the median and were mostly too high, most of all in the magnets Fe and FeSn, at 1.7 and 2.6 times the measured."}, "notes": ["BoltzTraP2 interpolated the bands from 1183 irreducible k-points. The sums over the Fermi surface are at 300 K, without spin–orbit coupling. The plasma frequency is Drude's, unscreened. All electrons are taken to have one mean free path λ, which isn't calculated. Correlations that make electrons heavier are left out."], "structure": {"cell": {"a": 6.521, "c": 5.29}, "sites": [["Hf", "8j", 0.1615, 0.6615, 0.25], ["Ni", "2a", 0, 0, 0], ["Pt", "2b", 0, 0, 0.5]], "relaxed_in": "r²SCAN", "starting_structure": "a calculated one from the Alexandria database"}, "values": {"plasma_frequency_eV": 2.05, "rms_fermi_velocity_1e5_m_per_s": 2.14, "resistivity_times_mean_free_path_1e-16_ohm_m2": 27.7, "lowest_plasma_frequency_eV": 1.73, "highest_plasma_frequency_eV": 2.59, "resistivity_times_mean_free_path_along_best_axis_1e-16_ohm_m2": 20.3, "resistivity_times_mean_free_path_along_worst_axis_1e-16_ohm_m2": 33.9}, "ground_state": {"method": "r²SCAN", "program": "dft", "energy_above_hull_meV_per_atom": 25, "magnetic_order": "none"}, "notes_on_the_results": {"notes": ["The plasma frequency is 1.73 eV in the ab plane and 2.59 along c, with a root mean square of 2.05. On their own k-mesh, these sums have 0.66 states per eV and atom at the Fermi level.", "The resistivity times λ is 33.9 × 10⁻¹⁶ Ω m² in the ab plane and 20.3 along c, with a harmonic mean of 27.7."]}, "run_times": {"this_property": ["r²SCAN single point with band energies, 2 runs (6 atoms, 360 k-points): 22 s (bands at 75 k-points) and 33 s (bands at 196 k-points) on 4 vCPUs (AMD EPYC).", "r²SCAN single point with band energies, 5 runs (6 atoms, 360 k-points): from 16 s (bands at 320 k-points) to 33 s (bands at 1,183 k-points) on 16 vCPUs (AMD EPYC), summing to 1.8 min.", "BoltzTraP2, band interpolation and Boltzmann transport, 4 runs (6 atoms, 7 bands): from 5 s (75 irreducible k-points) to 12 s (1,183 irreducible k-points) on 4 vCPUs, summing to 28 s.", "Together these used 34 vCPU-minutes."]}}